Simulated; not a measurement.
{"formula": "ZnMnSe2", "space_group": "R3m", "property": "altermagnetism and spin splitting", "method": {"name": "r²SCAN", "program": "dft", "known_error": "Its classing of a given order agreed with a second analysis for all 137 antiferromagnets in our tests, so it is as sure as the calculated order and structure."}, "notes": ["These values belong to the calculated collinear order, which may well not be the real one, and another order would have others.", "The remaining notes are on the crystal's structure and ground state.", "r²SCAN can choose the wrong magnetic order, or give one to a crystal that really has none."], "caution": "The crystal's structure or ground state is in some doubt; see the notes after the results.", "structure": {"cell": {"a": 4.052, "c": 20.132}, "sites": [["Zn", "3a", 0, 0, 0], ["Mn", "3a", 0, 0, 0.4994], ["Se", "3a", 0, 0, 0.3732], ["Se", "3a", 0, 0, 0.8779]], "relaxed_in": "r²SCAN", "starting_structure": "a calculated one from the Materials Project"}, "values": {"is_altermagnet": false, "largest_spin_moment_within_a_sphere_μB": 4.23}, "ground_state": {"method": "r²SCAN", "program": "dft", "energy_above_hull_meV_per_atom": 14, "magnetic_order": "antiferromagnetic"}, "notes_on_the_results": {"notes": ["In the calculated order, spins are opposed in 2/3 of the Mn–Mn pairs at 4.05 Å. The real crystal's pattern can be another.", "It isn't an altermagnet, since a translation takes one spin's atoms to the other's, which makes the two spins' bands the same at every k-point. None of the orders that were searched is one.", "The remaining notes are on the crystal's structure and ground state.", "A non-collinear magnetic order, of which none was calculated, is likely to be lower.", "In its magnetic order, a distortion shifts atoms by up to 0.02 Å, which is averaged out in the structure that is given.", "Without a U, the gap in r²SCAN of a compound with moments on an open d shell can be several times too narrow."]}}